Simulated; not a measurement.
{"formula": "TlHgVO5", "space_group": "C2/c", "property": "effective masses", "method": {"name": "r²SCAN without spin–orbit coupling or phonons, as the bare bands' conductivity masses, averaged over each edge's carriers at 300 K", "program": "The DFT code and BoltzTraP2 26.3.1", "known_error": "In our tests against HSE06 with spin–orbit coupling, r²SCAN's mean masses were 8% off for the electrons of 12 semiconductors and 13% off for the holes of nine, which were mostly too light."}, "notes": ["A carrier's mass is the harmonic mean over directions.", "The distance to the next band is the least at one k-point, among the states within 0.1 eV of the edge.", "Spin–orbit coupling on its heavy atoms can change the masses markedly.", "Coordinates of k are in the reciprocal axes of the conventional cell.", "The remaining notes are on the crystal's structure and ground state.", "The gap in r²SCAN is typically 20 to 30% too narrow, by our tests."], "caution": "The crystal's structure or ground state is in some doubt; see the notes after the results.", "structure": {"cell": {"a": 7.517, "b": 9.014, "c": 7.619, "beta": 113.47}, "sites": [["Tl", "4a", 0, 0, 0], ["Hg", "4e", 0, 0.3331, 0.25], ["V", "4e", 0, 0.6606, 0.25], ["O", "4e", 0, 0.1039, 0.25], ["O", "8f", 0.1009, 0.2291, 0.6342], ["O", "8f", 0.1719, 0.4555, 0.9122]], "relaxed_in": "r²SCAN", "starting_structure": "a calculated one from the Alexandria database"}, "values": {"electron_mass_mₑ": 0.84, "electron_masses_by_direction_mₑ": {"along b": 0.68, "along c": 0.8, "normal to the bc plane": 1.2}, "electron_density_of_states_mass_mₑ": 0.84, "effective_density_of_conduction_states_at_300_K_per_cm3": 1.9e+19, "conduction_bottom_at": "Γ", "distance_to_the_next_conduction_band_eV": 1.11, "hole_mass_mₑ": 1.7, "hole_masses_by_direction_mₑ": {"at 7° from c": 1.2, "along b": 1.4, "at 7° from the normal to the bc plane": 4.1}, "hole_density_of_states_mass_mₑ": 1.8, "effective_density_of_valence_states_at_300_K_per_cm3": 6.2e+19, "valence_top_at": "zone-boundary point k = (0, 1, 0)", "distance_to_the_next_valence_band_eV": 0.25}, "ground_state": {"method": "r²SCAN", "program": "dft", "energy_above_hull_meV_per_atom": 37, "magnetic_order": "none"}, "notes_on_the_results": {"notes": ["The remaining notes are on the crystal's structure and ground state.", "The crystal's relaxation moved far from the starting structure."]}, "run_times": {"this_property": ["r²SCAN single point with band energies, 5 runs (16 atoms, 45 k-points): from 9 s (bands at 72 k-points) to 25 s (bands at 296 k-points) on 16 vCPUs (Intel Xeon), summing to 94 s.", "BoltzTraP2, band interpolation and Boltzmann transport (16 atoms, 4 bands, 586 irreducible k-points): 8 s on 4 vCPUs (AMD EPYC).", "Together these used 26 vCPU-minutes."]}}